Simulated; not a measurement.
{"material": "amorphous In₇₈Al₁₃Mg₉ oxide", "nominal_atomic_percent": {"Al": 5.3, "In": 31.77, "Mg": 3.67, "O": 59.27}, "how_its_cells_were_made": "The learned potential PET-MAD-S 1.6 cooled 6 melts of about 100 atoms (starting temperature 3100 to 3600 K) at 68 to 210 K/ps, with its pressure corrected to DFT's, to 45% of their starting temperature, and then to 300 K in a few ps. VASP, in r²SCAN+rVV10 without spin, then relaxed each glass's atoms and volume at 0 K. Springs kept the hot anions from pairing. So fast a quench leaves more disorder than a real glass has, and the composition may really crystallise or unmix.", "cell": "Number 1 of 6. One cell's values scatter about the glass's.", "atoms_in_the_cell": {"Al": 5, "In": 31, "Mg": 4, "O": 58}, "structure": {"method": "A learned potential's quench, last relaxed in r²SCAN+rVV10 by our DFT code.", "cubic_cell_side_angstrom": 10.83, "positions_angstrom": {"Al": [[3.28, 7.12, 7.42], [4.87, 6.95, 5.36], [8.04, 9.87, 8.12], [7.95, 8.07, 5.63], [10.53, 3.66, 10.38]], "In": [[10.46, 9.21, 2.41], [0.26, 7.28, 5.17], [5.56, 4.35, 3.17], [1.69, 4.75, 7.76], [8.41, 3.38, 2.34], [4.94, 4.76, 9.65], [0.75, 9.63, 8.09], [6.9, 4.51, 6.27], [6.41, 1.57, 9.86], [7.72, 10.62, 1.86], [9.72, 8.06, 10.42], [1.53, 1.82, 6.25], [10.77, 5.47, 2.19], [5.45, 8.69, 0.16], [6.57, 7.08, 8.45], [9.55, 5.84, 7.95], [1.99, 1.22, 2.73], [9.11, 2.06, 7.68], [2.37, 9.83, 0.22], [5.27, 9.7, 4.18], [2.45, 4.44, 4.62], [2.7, 7.19, 2.79], [4.38, 1.94, 6.85], [2.67, 1.87, 9.82], [9.9, 10.72, 5.32], [10.41, 0.88, 0.13], [2.83, 3.99, 1.48], [2.29, 9.79, 5.05], [6.92, 1.38, 5.1], [7.75, 7.15, 2.85], [4.46, 9.89, 7.79]], "Mg": [[4.83, 1.0, 1.96], [7.61, 5.24, 0.09], [2.32, 6.94, 10.47], [9.85, 3.6, 5.22]], "O": [[9.62, 4.48, 3.57], [9.48, 4.47, 0.73], [9.1, 7.42, 4.47], [8.98, 10.07, 3.54], [3.93, 9.21, 9.67], [6.62, 3.59, 10.3], [6.06, 0.17, 0.54], [3.84, 8.13, 4.44], [7.1, 3.22, 4.04], [6.31, 0.46, 3.32], [0.84, 10.68, 1.58], [2.52, 8.67, 7.34], [8.5, 6.52, 9.63], [10.74, 0.77, 7.2], [3.4, 8.12, 1.07], [4.61, 2.92, 2.07], [3.03, 6.11, 8.83], [3.4, 2.7, 5.21], [0.97, 2.68, 0.26], [3.54, 10.73, 3.44], [3.19, 0.89, 0.84], [9.3, 9.87, 0.58], [6.46, 7.99, 4.66], [6.64, 9.1, 8.89], [0.81, 3.78, 5.97], [7.75, 0.72, 8.49], [4.6, 1.15, 8.82], [3.37, 3.79, 10.36], [1.28, 0.21, 9.61], [6.35, 2.57, 6.73], [5.82, 6.57, 10.41], [9.57, 9.15, 8.63], [5.83, 5.21, 7.89], [2.53, 2.83, 7.92], [8.19, 9.66, 6.35], [1.18, 5.98, 3.87], [3.71, 5.36, 3.03], [0.95, 0.67, 4.51], [3.25, 6.01, 6.03], [8.95, 1.77, 5.49], [1.24, 8.56, 3.55], [1.69, 5.82, 1.13], [0.15, 4.81, 9.16], [5.78, 5.52, 4.9], [7.14, 5.31, 2.05], [6.69, 8.65, 1.86], [0.46, 6.43, 7.03], [7.93, 6.78, 6.85], [5.49, 10.78, 6.04], [9.68, 7.31, 1.69], [8.88, 4.09, 6.93], [8.8, 1.58, 1.49], [2.91, 0.25, 6.67], [0.96, 8.31, 10.14], [4.95, 7.73, 7.03], [0.35, 9.19, 5.99], [9.61, 2.36, 9.64], [1.61, 3.24, 2.97]]}}, "density": {"method": "The volume that VASP's r²SCAN+rVV10 gave after the learned potential's quench.", "known_error": "It was 4% from the measured density (root mean square) in 45 oxide glasses and dense films.", "g_per_cm3": 6.17}, "thermal_conductivity": {"method": "Calculated by the harmonic theory of Allen and Feldman, in r²SCAN+rVV10 without spin, by our plane-wave PAW DFT code. That relaxed the cell's atoms again at its volume, to 0.003 eV/Å, and found its force constants by perturbation theory, at 500 eV and Γ. They were interpolated to 4×4×4 wavevectors, with the long-ranged forces of the Born charges. A mode's diffusivity sums its couplings to the others by the heat flux, and we gave that sum's delta function a Gaussian's standard deviation of 1.1 meV, which is four spacings of the lower half of the modes. The modes have Bose–Einstein statistics, and the structure is frozen at every temperature. Anharmonicity, the long free paths of sound waves, any electrons' heat and a film's interfaces are left out.", "known_error": "It usually reads low, and it failed its check on films. For about 55 bulk oxide glasses at room temperature, it gave a median 0.8 of the measured value, and 0.65 to 1.1 for eight in ten. About a quarter of those were measured as diffusivities, which we multiplied by our own heat capacities. For 19 oxide and nitride films the median was 0.8 too, but that range was 0.5 to 1.6, and it predicted the changes between one laboratory's films no better than assuming none. In–Zn and In–Ga–Zn oxides read 0.45 to 0.75, and no oxide of Hf or Zr could be checked. Other temperatures are nearly unchecked, and the cold values can be much lower still, as Si₃N₄'s was at 100 K.", "at_300_k_w_per_m_k": 0.774, "along_x_y_and_z_at_300_k_w_per_m_k": [0.731, 0.821, 0.769], "by_temperature_w_per_m_k": {"100 K": 0.433, "150 K": 0.571, "200 K": 0.666, "250 K": 0.73, "300 K": 0.774, "400 K": 0.827, "500 K": 0.856, "600 K": 0.872}}, "dielectric_response": {"method": "Perturbation theory in r²SCAN+rVV10 by our DFT code, on a shifted 2×2×2 mesh, with the ions' part from the harmonic modes at Γ. One soft mode can dominate that part in a cell.", "known_error": "These weren't themselves checked against measurements. In 356 oxide cells both constants were a median 2% above those of a method in VASP, whose static constant erred by about 25% against measured oxides. That one was 1.6 to 1.8 times too high for five of nine films with much La or Zr, and only 0.4 to 0.6 of the four highest measured constants, those of Nb₂O₅, SrTa₂O₆, LaLuO₃ and a bismuth borate.", "electronic_dielectric_constant": 4.13, "static_dielectric_constant": 14.4, "mean_born_charges_e": {"Al": 2.76, "In": 3.21, "Mg": 2.06, "O": -2.1}}, "notes_on_the_results": {"remarks": ["1 of the 6 melts showed Bragg peaks at first, and ended amorphous only when cooled again, faster."]}, "run_times": ["r²SCAN+rVV10 relaxation, perturbation theory with a field and Allen–Feldman sums in our DFT code (98 atoms): 543 s on 16 vCPUs (AMD EPYC)."]}